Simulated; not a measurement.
{"formula": "RbAgHfTe3", "space_group": "P2_1/m", "property": "orbital make-up of the electronic states", "method": {"name": "r²SCAN+rVV10, with Löwdin's projections of the states", "program": "our DFT code", "known_error": "In our tests on 61 crystals, our DFT code and VASP agreed within 0.05 eV on a centre and 1 point on a share nine times in ten, but another choice of orbitals often changes a share by 10 to 60% of itself, and typically moves a centre by 0.1 eV, or by 0.3 for an early metal's d and 0.7 for a metal's p."}, "notes": ["Our DFT code projects the states on free atoms' orbitals, made orthogonal by Löwdin's method, and our own script averages over energy, so counts and shares are approximate.", "A shell's centre is the mean energy of the middle 80% of its filled states, over all its element's atoms, and its marks are the means around their 10% and 90% points. Its count includes its share of the bonds, so a formally empty shell has one too.", "Energies are from the valence-band top, and states are counted down to −12 eV, or −17 for Rb 4p, Hf 5d, Te 5s and Te 5p. A shell may have gaps between its marks, so its centre is a mean and needn't be a level. Weight in a distant band can pull a mark far out, and the centre too.", "The shares of the highest filled and the lowest empty state are means over any states that are degenerate with them. Those within 0.3 eV can differ, since a flatter band nearby can outweigh that state.", "The rest of the states lies in shells that aren't named, such as most elements' outer s, or in no orbital, as between the atoms. Most metals' empty p shells aren't projected on, so their neighbours' counts and shares take in part of that weight.", "These states are calculated without spin–orbit coupling, which would split Hf 5d, Rb 4p and Te 5p.", "The remaining notes are on the crystal's structure and ground state.", "r²SCAN+rVV10 puts Cu's and Ag's filled d levels too high, so such a compound's gap is typically 0.6 to 1.1 eV too narrow, and can close.", "With spin–orbit coupling a gap in r²SCAN+rVV10 is usually too narrow, so it needn't be nearer the real one than the gap without."], "values": {"filled_shells": {"Rb 4p": {"electrons_per_atom": 6.0, "centre_eV": -11.78, "lower_mark_eV": -12.1, "upper_mark_eV": -11.2}, "Ag 4d": {"electrons_per_atom": 9.9, "centre_eV": -4.68, "lower_mark_eV": -5.4, "upper_mark_eV": -3.0}, "Hf 5d": {"electrons_per_atom": 2.8, "centre_eV": null, "lower_mark_eV": null, "upper_mark_eV": -1.4}, "Te 5s": {"electrons_per_atom": 1.8, "centre_eV": -11.22, "lower_mark_eV": -12.1, "upper_mark_eV": -8.7}, "Te 5p": {"electrons_per_atom": 4.7, "centre_eV": -2.68, "lower_mark_eV": -4.8, "upper_mark_eV": -1.1}}, "shares_within_0.3_eV_of_the_valence_band_top_percent": {"Te 5p": 76, "Hf 5d": 13, "Ag 4d": 9, "the rest": 2}, "shares_within_0.3_eV_of_the_conduction_band_bottom_percent": {"Hf 5d": 76, "Te 5p": 11, "Te 5s": 1, "Ag 4d": 1, "the rest": 11}, "shares_of_the_highest_filled_state_percent": {"Te 5p": 78, "Hf 5d": 13, "Ag 4d": 9, "the rest": 1}, "shares_of_the_lowest_empty_state_percent": {"Hf 5d": 78, "Te 5p": 8, "Te 5s": 1, "the rest": 13}}, "structure": {"cell": {"a": 8.935, "b": 4.213, "c": 10.881, "beta": 111.42}, "sites": [["Rb", "2e", 0.2425, 0.25, 0.2095], ["Ag", "2e", 0.4283, 0.25, 0.9002], ["Hf", "2e", 0.8052, 0.25, 0.3348], ["Te", "2e", 0.4047, 0.25, 0.6381], ["Te", "2e", 0.7666, 0.25, 0.0657], ["Te", "2e", 0.9522, 0.25, 0.6263]], "relaxed_in": "r²SCAN+rVV10", "starting_structure": "a measured one from the Crystallography Open Database"}, "ground_state": {"method": "r²SCAN+rVV10", "program": "our DFT code", "energy_above_hull_meV_per_atom": 0, "magnetic_order": "none"}, "notes_on_the_results": {"notes": ["Part of Hf 5d lies far down, among the s bands, which pull its lower mark down to −8.6 eV, and can pull its centre too, which comes out at −3.16 eV, so neither is given as a value.", "The highest energy at which Rb 4p holds most of the states is −11.47 eV, with no empty range between that and the next filled states."]}, "run_times": {"this_property": ["Our DFT code, r²SCAN+rVV10 single point with density of states (12 atoms, 84 k-points, 546-point k-mesh for the density of states): 48 s on 16 vCPUs (AMD EPYC)."]}}